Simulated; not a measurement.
{"formula": "Tl3La2CeS6", "space_group": "C2/m", "property": "band gap", "method": {"name": "HSE06, without phonons or spin–orbit coupling", "program": "our DFT code", "known_error": "We have no test on such magnets, and in our tests on 44 magnetic insulators of 3d metals HSE06 missed the measured gap by 0.7 eV on average."}, "notes": ["The least direct gap is taken within one spin.", "Spin–orbit coupling, which is left out, splits a partly filled f shell, and may change this gap markedly.", "Coordinates of k are in the reciprocal axes of the conventional cell.", "The remaining notes are on the crystal's structure and ground state.", "r²SCAN leaves the 4f electron of trivalent Ce at the Fermi level, which can make an insulator a metal. A partly filled 4f shell has several states in r²SCAN, and a calculation can end in one that is up to 0.1 eV per atom above the lowest.", "r²SCAN+rVV10 can choose the wrong magnetic order, or give one to a crystal that really has none."], "caution": "The crystal's structure or ground state is in some doubt; see the notes after the results.", "structure": {"cell": {"a": 7.336, "b": 12.706, "c": 7.76, "beta": 108.37}, "sites": [["Tl", "2a", 0, 0, 0], ["Tl", "4g", 0, 0.3334, 0], ["La", "4h", 0, 0.1667, 0.5], ["Ce", "2d", 0, 0.5, 0.5], ["S", "4i", 0.2393, 0, 0.7084], ["S", "8j", 0.2342, 0.3349, 0.7074]], "relaxed_in": "r²SCAN+rVV10", "starting_structure": "a calculated one from the Alexandria database"}, "values": {"band_gap_eV": 2.57, "gap_type": "between opposite spins", "valence_top_at": "zone-boundary point k = (0, 0, 0.5)", "conduction_bottom_at": "zone-boundary point k = (0.5, 0.5, −0.5)", "least_direct_gap_eV": 2.87, "least_direct_gap_at": "zone-boundary point k = (0, 0, 0.5)", "band_gap_with_spin_orbit_eV": null}, "ground_state": {"method": "r²SCAN+rVV10", "program": "our DFT code", "energy_above_hull_meV_per_atom": 6, "band_gap_eV": 0.95, "band_gap_with_spin_orbit_eV": 0.88, "magnetic_order": "ferromagnetic", "kind_of_order_is_decided_in_this_method": false}, "repeats": [{"of": "relaxation and ground state", "report": ["Where the record gives no value, any figure that this repeat has for it isn't a value either.", "VASP relaxed Tl₃La₂CeS₆ again in r²SCAN+rVV10, from our DFT code's structure but with its own starting spins, with VASP's own PAW files and energies of the elements. Our DFT code's values are in brackets.", "It has space group C2/m, with a = 7.337 Å (7.336 Å), b = 12.707 Å (12.706 Å), c = 7.762 Å (7.760 Å), β = 108.37° (108.37°), and no atom shifted by more than 0.002 Å within the cell.", "Formation energy: −1.726 eV per atom (−1.717).", "Volume: 28.62 Å³ per atom (28.60).", "Gap in r²SCAN+rVV10: 0.99 eV (0.95).", "Net moment: 0.00 μB per formula unit (1.00).", "Largest site moment: 0.99 μB (0.99).", "Magnetism: undecided, since the states that were compared may fill their orbitals differently. The results here are for the one that ends lowest, which is antiferromagnetic, with no net moment. Spins are opposed in 2/3 of the Ce–Ce pairs at 7.34 Å and in all at 7.76 Å. The spins form alternating (1 1 −1) layers, 5.5 Å apart. The moments within atomic spheres, whose radii are about 0.4 of each atom's shortest bond and so grow with it, are Ce ±0.99 μB. With these spins parallel, the net moment is 1.00 μB per formula unit, which counts the spin outside the spheres too.", "This is the lowest state found from seven collinear starts. On the structure relaxed from parallel spins, rougher runs with fewer k-points give the states these energies in meV per Ce, by the share of Ce–Ce pairs that are opposed: this order (2/3 at 7.34 Å and all at 7.77 Å), −302; 2/3 at 7.34 Å and none at 7.77 Å, −210; none at 7.34 Å and all at 7.77 Å, −0.1; parallel, 0. With each relaxed and with the full k-points, this state lies 207 meV per Ce below parallel spins. The list leaves out further states, from −199 up.", "In our runs on such 4f spins, the parallel order and the best opposed one mostly lie within a few meV, so a difference this large probably comes from another filling of the 4f orbitals. It isn't counted as a coupling of the spins, and the order is in doubt.", "VASP gave no result for the gap in HSE06, so that hasn't been repeated."], "run_times": {"this_calculation": ["The learned potential PET-OMat, finite-difference Hessian to precondition DFT's relaxation, 5 runs: from 9 s to 14 s (both of those: 24 atoms) on 4 vCPUs, summing to 57 s."]}}], "notes_on_the_results": {"notes": ["The valence top is in the minority spin, and the conduction bottom in the other.", "HSE06 with spin–orbit coupling isn't set up here for magnets. The change that the coupling makes in r²SCAN+rVV10 would leave a gap of 2.50 eV, but what it does to this partly filled shell there needn't hold in HSE06.", "The remaining notes are on the crystal's structure and ground state.", "The magnetic order is undecided, since the states that were compared may fill their orbitals differently."]}, "run_times": {"this_property": ["Our DFT code, HSE06 single point with band energies (12 atoms, 3×3×3 k-mesh, bands at 6 k-points, spin-polarised): 6.0 min on 16 vCPUs (AMD EPYC)."]}}